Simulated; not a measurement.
{"material": "amorphous SiO₂/largely crystalline HfO₂ with an oxide layer of 75% Sm and 25% Rb", "family": "dipole layers between amorphous silica and largely crystalline hafnia", "design": {"dopant": "Rb", "codopant": "Sm", "share": 75}, "added_cations_1e14_per_cm2": {"Rb": 1.81, "Sm": 5.44}, "method": "Learned potentials made this structure. NEP89 quenched the two films, and PET-MAD relaxed them, and then, with every mass set to 25 u, melted the middle of the stack at 5000 K, held it at 3200 K for 4.5 ps, cooled it to 1400 K in 9 ps and then to 100 K, and relaxed it. r²SCAN in our DFT code at 500 eV (PAW, Γ point, dipole correction) then relaxed it for up to 12 steps, towards 0.12 eV/Å. Atoms tagged 0 stayed where the potentials put them, and those tagged 2 moved as one body. The undoped stacks' and crystalline oxides' values were calculated beforehand in our DFT code, with the same PAW files. A threshold shift is the vacuum step of a blank, which is the same stack with a layer of HfO₂, less this stack's. The learned potential is poor for open 4f shells, so it melted Y in place of Sm, and only the DFT relaxation tells the two apart. There Sm is trivalent, with its 4f electrons held in the core, so their levels are left out of the gap.", "check_against_measurements": "This method missed its check: for six elements, differences between mean shifts were 0.32 V off, where 0.25 was allowed and predicting no change gives 0.44. That supports a large change's direction, and not its size. The other quantities are unchecked. No measured shift was compared for Rb. No measured shift was compared for Sm.", "limits": "There is no silicon channel, gate metal or fixed charge, and the layer was put at the interface by hand. The potentials have no explicit long-range electrostatics. PET-MAD's energies favour large dipoles more than r²SCAN's do, so it probably exaggerates differences between layers. The slab's free faces can set its gap. The melt's height is fixed by an assumed volume for each oxide, which the added thickness mostly repeats.", "note": "This is one small glass. Its step scatters from glass to glass by 0.6 to 1.2 V, depending on the layer, so only the mean of many is a prediction. A state's shares are as our DFT code divides it among the atoms, and another division would give other shares.", "caution": "Some of these results are doubtful; see the notes after them.", "zero_of_the_shifts": "The blank only adds HfO₂ to HfO₂, which should shift nothing, yet its vacuum step lies 0.26 ± 0.05 V from that of the stack with no layer, for an unknown cause. So the zero of these shifts is unsure by about that much, and those from the blank were mostly more negative than the measured ones.", "threshold_shift_of_all_cells_V": {"mean": -0.799, "standard_error": 0.088, "cells": 126, "mean_from_the_stack_with_no_layer": -0.53}, "r2SCAN": {"vacuum_step_hafnia_less_silica_eV": -0.402, "slab_gap_eV": 4.097, "highest_filled_state_shares": {"O": 0.93, "Si": 0.0, "Hf": 0.02, "Rb": 0.01, "Sm": 0.03}, "lowest_empty_state_shares": {"O": 0.66, "Si": 0.26, "Hf": 0.02, "Rb": 0.02, "Sm": 0.03}, "threshold_shift_V": -1.216, "largest_force_left_eV_per_angstrom": 0.502, "dopants": {"Rb": {"effective_coordination_number": 5.57, "oxygen_bond_angstrom": 2.968, "share_of_its_oxygens_on_Si": 0.77, "share_of_its_oxygens_on_Hf": 0.23}, "Sm": {"effective_coordination_number": 5.42, "oxygen_bond_angstrom": 2.322, "share_of_its_oxygens_on_Si": 0.42, "share_of_its_oxygens_on_Hf": 0.58}}, "Si_O_Si_bridges": 42, "oxygens_on_one_Si": 11, "O_O_bonds": 0}, "structure_from_the_learned_potentials": {"cell_angstrom": [10.5, 10.5, 29.0], "elements": "O O O O Si O Si O O O O O Si O O Si Si Si O Si Si O O O Si O Si O O Si O O O Si O O O O O Si Si O O Si O O O O O Si Si O O O O O O Si Si O Si O O O Si Si O O Si O O Si O O Hf Hf O O O O O O O O O Hf Hf O Hf O Hf Hf Hf Hf O O Hf O Hf O O O O O O O O Hf Hf O Hf Hf Hf O O O Hf O O O O O O Hf O Hf O O O O O O Hf Hf O O O Hf O O O O Hf Hf Rb Sm O O O Sm O O O O Sm O O Sm O Sm Rb Sm", "tags": "101100001101111010111001000011101101111100010001011101000000111001010010112112121122211212111222212212111212222211222221211211111212212111122212111111111111111111", "positions_angstrom": [[2.355, 5.663, 9.891], [8.443, 6.073, 7.614], [6.75, 5.89, 12.385], [3.251, 8.068, 10.207], [9.724, 2.888, 8.096], [2.887, 0.908, 7.8], [4.263, 3.494, 6.768], [10.034, 6.24, 5.604], [0.87, 9.127, 9.882], [9.033, 10.337, 11.247], [4.219, 4.968, 6.101], [10.077, 6.354, 10.048], [3.397, 1.86, 9.081], [5.081, 6.198, 10.198], [0.904, 4.425, 11.504], [7.697, 0.242, 5.625], [1.462, 2.876, 11.491], [8.454, 5.959, 5.981], [5.143, 9.971, 11.845], [5.12, 0.676, 16.13], [6.3, 5.358, 10.88], [3.634, 6.554, 7.963], [2.22, 6.694, 5.798], [5.084, 4.833, 14.149], [1.938, 1.7, 6.714], [7.77, 4.581, 5.391], [6.352, 8.117, 5.885], [4.83, 7.526, 5.741], [7.642, 5.349, 9.944], [5.784, 0.261, 10.621], [5.729, 3.859, 11.092], [3.028, 2.708, 6.012], [8.908, 8.787, 8.775], [8.996, 5.594, 9.073], [8.655, 2.882, 6.908], [9.243, 1.848, 9.281], [7.585, 5.051, 15.008], [7.168, 3.36, 13.208], [2.237, 2.336, 10.14], [9.514, 1.177, 10.718], [7.491, 9.409, 8.268], [9.236, 10.458, 5.182], [0.541, 7.594, 7.699], [1.908, 8.548, 11.025], [6.641, 9.567, 5.153], [3.904, 3.24, 8.36], [10.012, 4.357, 8.73], [6.622, 9.897, 9.543], [6.643, 8.289, 7.468], [3.631, 6.621, 9.564], [6.102, 2.67, 12.157], [2.14, 9.586, 12.189], [7.672, 0.173, 7.259], [1.269, 7.165, 11.701], [0.144, 10.117, 7.466], [0.609, 8.67, 5.298], [5.844, 3.1, 6.597], [0.024, 8.908, 8.547], [0.727, 7.261, 6.099], [7.322, 1.73, 5.073], [0.994, 5.853, 10.754], [2.342, 2.56, 12.778], [4.395, 2.137, 16.444], [1.306, 0.767, 5.542], [0.179, 10.134, 5.836], [6.641, 4.902, 13.74], [0.671, 2.4, 7.514], [6.737, 1.484, 11.237], [3.73, 6.478, 6.365], [7.495, 7.1, 5.339], [4.548, 1.053, 9.853], [7.357, 3.101, 5.98], [7.578, 1.895, 19.981], [2.327, 1.934, 20.016], [7.434, 7.14, 23.499], [3.771, 5.357, 18.766], [10.455, 7.454, 18.162], [8.582, 1.89, 23.927], [2.481, 3.679, 18.142], [8.908, 3.642, 22.114], [2.816, 8.547, 16.591], [10.295, 1.776, 20.226], [3.331, 5.386, 23.924], [0.934, 3.637, 21.921], [0.895, 8.89, 23.879], [1.242, 0.157, 19.792], [9.069, 1.836, 18.464], [8.583, 8.888, 23.927], [6.512, 3.644, 19.75], [6.182, 3.642, 21.914], [3.736, 8.834, 18.309], [3.761, 2.034, 18.472], [1.199, 6.897, 16.37], [7.434, 3.64, 23.5], [3.337, 8.894, 23.923], [6.141, 8.892, 23.868], [4.773, 8.892, 22.394], [7.481, 5.386, 19.863], [10.025, 8.891, 22.405], [3.336, 1.891, 23.923], [10.322, 8.91, 20.294], [3.653, 3.64, 22.106], [5.014, 3.763, 18.406], [2.365, 5.322, 20.221], [2.328, 8.821, 19.778], [3.658, 7.141, 22.114], [4.133, 10.402, 15.082], [4.773, 1.892, 22.393], [7.437, 0.139, 23.5], [0.892, 1.892, 23.882], [10.025, 1.891, 22.406], [2.187, 3.639, 23.504], [6.449, 0.121, 19.741], [10.492, 0.058, 18.158], [8.906, 7.143, 22.109], [6.137, 5.391, 23.871], [2.187, 7.14, 23.504], [6.184, 7.139, 21.912], [0.936, 7.143, 21.92], [5.039, 5.454, 20.329], [3.657, 0.143, 22.107], [2.234, 5.196, 15.482], [7.909, 0.087, 18.25], [2.192, 0.14, 23.505], [2.629, 0.28, 18.156], [6.428, 7.178, 19.759], [10.245, 5.504, 16.404], [5.064, 9.009, 20.111], [5.026, 1.743, 20.079], [0.889, 5.395, 23.872], [7.595, 8.928, 20.178], [8.579, 5.393, 23.923], [4.77, 5.39, 22.396], [1.142, 7.078, 19.816], [6.141, 1.893, 23.867], [2.325, 6.658, 18.14], [10.31, 5.47, 20.197], [1.178, 3.642, 19.874], [0.498, 8.49, 15.432], [8.91, 0.14, 22.114], [0.935, 0.139, 21.924], [6.184, 0.14, 21.914], [9.017, 8.928, 18.705], [10.021, 5.394, 22.399], [9.254, 8.377, 13.178], [3.607, 0.451, 12.991], [4.882, 2.21, 13.079], [6.597, 0.972, 15.619], [0.05, 2.043, 11.547], [1.506, 10.332, 16.208], [10.341, 3.545, 18.403], [5.129, 10.498, 17.745], [7.792, 7.388, 18.201], [7.706, 3.442, 17.956], [0.769, 3.55, 16.39], [1.854, 1.911, 15.461], [4.913, 7.087, 18.32], [7.575, 2.888, 15.729], [9.447, 2.142, 16.394], [9.012, 5.493, 18.226], [4.155, 7.489, 14.111], [3.452, 3.436, 14.604]]}, "structure_after_r2SCAN": {"cell_angstrom": [10.5, 10.5, 29.0], "elements": "O O O O Si O Si O O O O O Si O O Si Si Si O Si Si O O O Si O Si O O Si O O O Si O O O O O Si Si O O Si O O O O O Si Si O O O O O O Si Si O Si O O O Si Si O O Si O O Si O O Hf Hf O O O O O O O O O Hf Hf O Hf O Hf Hf Hf Hf O O Hf O Hf O O O O O O O O Hf Hf O Hf Hf Hf O O O Hf O O O O O O Hf O Hf O O O O O O Hf Hf O O O Hf O O O O Hf Hf Rb Sm O O O Sm O O O O Sm O O Sm O Sm Rb Sm", "tags": "101100001101111010111001000011101101111100010001011101000000111001010010112112121122211212111222212212111212222211222221211211111212212111122212111111111111111111", "positions_angstrom": [[2.346, 5.668, 9.903], [8.443, 6.073, 7.614], [6.866, 5.989, 12.277], [3.186, 8.095, 10.194], [9.724, 2.888, 8.096], [2.887, 0.908, 7.8], [4.263, 3.494, 6.768], [10.034, 6.24, 5.604], [0.837, 9.17, 9.883], [9.01, 10.416, 11.263], [4.219, 4.968, 6.101], [10.062, 6.418, 9.976], [3.36, 1.871, 9.065], [5.073, 6.312, 10.199], [0.734, 4.445, 11.379], [7.697, 0.242, 5.625], [1.484, 2.992, 11.359], [8.454, 5.959, 5.981], [5.246, 9.976, 11.818], [5.211, 0.076, 15.576], [6.304, 5.445, 10.811], [3.634, 6.554, 7.963], [2.22, 6.694, 5.798], [5.287, 4.833, 13.946], [1.938, 1.7, 6.714], [7.77, 4.581, 5.391], [6.352, 8.117, 5.885], [4.83, 7.526, 5.741], [7.627, 5.353, 9.876], [5.787, 0.284, 10.581], [5.678, 3.963, 10.993], [3.028, 2.708, 6.012], [8.904, 8.794, 8.779], [9.001, 5.596, 9.052], [8.655, 2.882, 6.908], [9.313, 1.888, 9.328], [7.668, 4.962, 14.924], [7.384, 3.468, 12.868], [2.103, 2.351, 9.983], [9.602, 1.217, 10.756], [7.491, 9.409, 8.268], [9.236, 10.458, 5.182], [0.541, 7.594, 7.699], [1.834, 8.552, 11.027], [6.641, 9.567, 5.153], [3.904, 3.24, 8.36], [10.012, 4.357, 8.73], [6.568, 9.91, 9.481], [6.643, 8.289, 7.468], [3.6, 6.656, 9.561], [6.201, 2.756, 11.948], [2.075, 9.58, 12.184], [7.672, 0.173, 7.259], [1.226, 7.166, 11.678], [0.144, 10.117, 7.466], [0.609, 8.67, 5.298], [5.844, 3.1, 6.597], [0.024, 8.908, 8.547], [0.727, 7.261, 6.099], [7.322, 1.73, 5.073], [0.947, 5.89, 10.712], [2.59, 2.861, 12.462], [4.812, 1.67, 15.882], [1.306, 0.767, 5.542], [0.179, 10.134, 5.836], [6.832, 4.934, 13.586], [0.671, 2.4, 7.514], [6.756, 1.575, 10.994], [3.73, 6.478, 6.365], [7.495, 7.1, 5.339], [4.435, 1.074, 9.956], [7.357, 3.101, 5.98], [7.491, 1.577, 19.276], [2.219, 1.656, 19.234], [7.351, 6.805, 22.723], [3.626, 5.052, 18.035], [10.243, 7.088, 17.354], [8.499, 1.555, 23.151], [2.398, 3.332, 17.245], [8.825, 3.306, 21.338], [2.697, 8.141, 15.961], [10.209, 1.475, 19.454], [3.248, 5.052, 23.148], [0.851, 3.302, 21.145], [0.812, 8.554, 23.103], [1.176, -0.17, 19.038], [8.974, 1.522, 17.759], [8.5, 8.553, 23.151], [6.409, 3.342, 18.99], [6.1, 3.307, 21.138], [3.66, 8.502, 17.663], [3.665, 1.746, 17.761], [1.168, 6.625, 15.616], [7.351, 3.305, 22.724], [3.254, 8.559, 23.147], [6.058, 8.556, 23.092], [4.69, 8.557, 21.618], [7.392, 5.073, 18.958], [9.942, 8.556, 21.629], [3.254, 1.556, 23.147], [10.204, 8.571, 19.503], [3.57, 3.305, 21.33], [4.887, 3.488, 17.635], [2.283, 4.939, 19.491], [2.186, 8.471, 19.034], [3.575, 6.806, 21.338], [4.033, 9.965, 14.662], [4.69, 1.557, 21.617], [7.354, -0.196, 22.724], [0.81, 1.557, 23.106], [9.942, 1.556, 21.63], [2.104, 3.304, 22.728], [6.394, -0.221, 19.02], [10.447, -0.247, 17.407], [8.823, 6.808, 21.332], [6.054, 5.056, 23.095], [2.104, 6.805, 22.728], [6.101, 6.804, 21.136], [0.853, 6.808, 21.144], [4.971, 5.116, 19.56], [3.574, -0.192, 21.331], [2.384, 5.191, 14.785], [7.844, -0.199, 17.52], [2.109, -0.195, 22.729], [2.653, -0.05, 17.454], [6.322, 6.84, 18.98], [10.316, 5.142, 15.435], [4.96, 8.643, 19.415], [4.939, 1.429, 19.306], [0.806, 5.06, 23.096], [7.509, 8.578, 19.405], [8.496, 5.058, 23.147], [4.688, 5.055, 21.62], [0.924, 6.711, 19.04], [6.058, 1.558, 23.091], [2.089, 6.23, 17.437], [10.223, 5.084, 19.447], [1.015, 3.364, 19.074], [0.331, 8.187, 14.722], [8.827, -0.195, 21.338], [0.852, -0.196, 21.148], [6.102, -0.196, 21.138], [8.906, 8.601, 17.91], [9.938, 5.058, 21.623], [8.52, 8.585, 13.197], [3.51, 0.618, 12.809], [5.196, 2.199, 13.051], [6.653, 0.105, 14.89], [0.175, 2.012, 11.627], [1.457, 9.953, 15.452], [10.21, 3.222, 17.544], [5.19, 9.929, 17.13], [7.562, 7.178, 17.332], [7.528, 2.991, 17.2], [0.58, 3.11, 15.466], [2.115, 1.549, 14.693], [4.756, 6.741, 17.584], [7.194, 2.266, 15.063], [9.274, 1.718, 15.59], [8.677, 5.198, 16.984], [4.133, 7.406, 13.474], [3.641, 3.466, 14.466]]}, "notes_on_the_results": {"known_limit": "Where our DFT code holds a lanthanide's 4f shell in the core, it uses pslibrary's PAW files with an added f projector. That projector was set by agreement with VASP, so a repeat in VASP isn't wholly independent. "}, "run_times": ["melt and quench of 2 cells with the learned potential PET-MAD, 64 runs (162 atoms): 2,104 to 6,999 s each on 4 vCPUs (AMD EPYC, Intel Xeon).", "r²SCAN relaxation in our DFT code, 127 runs (162 atoms): 196 to 1,359 s each on 16 vCPUs (AMD EPYC, Intel Xeon).", "HSE06 single point in our DFT code, 4 runs (162 atoms): 490 to 1,117 s each on 16 vCPUs (AMD EPYC, Intel Xeon)."]}